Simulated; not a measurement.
{"formula": "InSbO3", "space_group": "R3m", "property": "refractive index and optical absorption", "method": {"name": "r²SCAN by independent particles, moved to HSE06's gap, without excitons, local fields, phonons or spin–orbit coupling", "program": "dft", "known_error": "In our tests on 54 crystals with direct gaps over 1.2 eV, it missed the refractive index measured below the gap by 3% on average, while Abbe numbers were about a quarter too high, and absorption near the edge was often only half the measured."}, "notes": ["If p, d or f levels of Sb form a band edge, spin–orbit coupling mixes them, which can brighten a weak or forbidden transition, though not one that parity forbids.", "The remaining notes are on the crystal's structure and ground state.", "The gap in r²SCAN is typically 20 to 30% too narrow, by our tests."], "structure": {"cell": {"a": 5.961, "c": 7.694}, "sites": [["In", "3a", 0, 0, 0], ["Sb", "3a", 0, 0, 0.3898], ["O", "9b", 0.1853, 0.8147, 0.8895]], "relaxed_in": "r²SCAN", "starting_structure": "a calculated one from the Open Quantum Materials Database"}, "values": {"refractive_index_at_long_wavelengths": 2.01, "electronic_permittivity": 4.03, "refractive_index_at_589_nm": 2.06, "refractive_index_at_589_nm_by_polarisation": {"across c": 2.08, "along c": 2.03}, "birefringence_at_long_wavelengths": 0.037, "birefringence_at_589_nm": 0.047, "abbe_number": 26, "onset_of_direct_absorption_at_1_per_μm_eV": 4.96, "onset_above_band_gap_eV": 0.77, "onset_of_direct_absorption_at_10_per_μm_eV": 5.05, "direct_absorption_at_589_nm_per_μm": 0, "efficiency_of_an_ideal_solar_cell_0.5_μm_thick_by_direct_absorption_percent": 0.0}, "ground_state": {"method": "r²SCAN", "program": "dft", "energy_above_hull_meV_per_atom": 78, "magnetic_order": "none"}, "notes_on_the_results": {"notes": ["Every transition is moved up by 0.80 eV, which makes the least direct gap 4.94 eV, as in HSE06. The band gap in HSE06 is 4.19 eV, and without phonons nothing is absorbed between the two.", "The transition across r²SCAN's least direct gap, at Γ, is forbidden or nearly so: its Kane energy 2|p|²/m is under 0.01 eV. The first transition at that point whose mean Kane energy is 1 eV or more lies 0.13 eV higher.", "Up to 12 eV, the mean ε₂, smoothed by 0.1 eV, has peaks of 4.8 at 5.6 eV, 6.8 at 6.8 eV, 5.2 at 7.5 eV and 4.1 at 8.7 eV.", "The onsets share the error of HSE06's gap. In our tests on crystals other than halides to which it gave 4 to 6 eV, HSE06 missed 14 measured band gaps by 0.4 eV on average, nearly always too narrow, and 28 edges of absorption by as much, either way."]}, "run_times": {"this_property": ["HSE06 single point with band energies (5 atoms, 80 k-points, bands at 4 k-points): 15 s on 16 vCPUs (Intel Xeon).", "r²SCAN single point with independent-particle optics (5 atoms, 256 k-points, 41 bands, k·p interpolation between the k-points): 19 s on 4 vCPUs (Intel Xeon).", "r²SCAN single point with independent-particle optics (5 atoms, 256 k-points, 1 k-point for the optics, 10 empty bands): 8 s on 4 vCPUs (Intel Xeon).", "Together these used 5.8 vCPU-minutes."]}}